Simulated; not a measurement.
{"material": "amorphous Ta₄₇Bi₁₉Hf₁₈Ti₁₆ oxide", "nominal_atomic_percent": {"Bi": 6.05, "Hf": 5.73, "O": 68.15, "Ta": 14.97, "Ti": 5.1}, "how_its_cells_were_made": "The learned potential PET-MAD-S 1.6 cooled 6 melts of about 100 atoms (starting temperature 4200 to 4400 K) at 92 to 96 K/ps, with its pressure corrected to DFT's, to 45% of their starting temperature, and then to 300 K in a few ps. VASP, in r²SCAN+rVV10 without spin, then relaxed each glass's atoms and volume at 0 K. Springs kept the hot anions from pairing. So fast a quench leaves more disorder than a real glass has, and the composition may really crystallise or unmix.", "cells": 6, "density": {"method": "The volume that VASP's r²SCAN+rVV10 gave after the learned potential's quench.", "known_error": "It was 4% from the measured density (root mean square) in 45 oxide glasses and dense films.", "g_per_cm3": 7.7}, "thermal_conductivity": {"method": "Calculated by the harmonic theory of Allen and Feldman, in r²SCAN+rVV10 without spin, by our plane-wave PAW DFT code. That relaxed each cell's atoms again at its volume, to 0.003 eV/Å, and found its force constants by perturbation theory, at 500 eV and Γ. They were interpolated to 4×4×4 wavevectors, with the long-ranged forces of the Born charges. A mode's diffusivity sums its couplings to the others by the heat flux, and we gave that sum's delta function a Gaussian's standard deviation of 0.99 to 1.1 meV, which is four spacings of the lower half of the modes. The modes have Bose–Einstein statistics, and the structure is frozen at every temperature. Anharmonicity, the long free paths of sound waves, any electrons' heat and a film's interfaces are left out.", "known_error": "It usually reads low, and it failed its check on films. For about 55 bulk oxide glasses at room temperature, it gave a median 0.8 of the measured value, and 0.65 to 1.1 for eight in ten. About a quarter of those were measured as diffusivities, which we multiplied by our own heat capacities. For 19 oxide and nitride films the median was 0.8 too, but that range was 0.5 to 1.6, and it predicted the changes between one laboratory's films no better than assuming none. In–Zn and In–Ga–Zn oxides read 0.45 to 0.75, and no oxide of Hf or Zr could be checked. Other temperatures are nearly unchecked, and the cold values can be much lower still, as Si₃N₄'s was at 100 K.", "numerical_tests": "In tests on three to fourteen oxide cells each, other k-points, a higher cutoff or HSE06 moved the value at 300 K by under 2%. Twice the atoms moved Al₂O₃'s by 2%, and SiO₂'s by −1 ± 8%. VASP's force constants, with our own sum, agreed within 3% in two cells.", "cautions": ["Some of these results are doubtful; see the notes after them."], "at_300_k_w_per_m_k": 0.685, "its_standard_error_over_the_cells": 0.02, "by_cell_at_300_k_w_per_m_k": {"1": 0.784, "2": 0.651, "3": 0.68, "4": 0.627, "5": 0.685, "6": 0.681}, "thermal_diffusivity_at_300_k_mm2_per_s": 0.299, "by_temperature_w_per_m_k": {"100 K": 0.343, "150 K": 0.468, "200 K": 0.562, "250 K": 0.633, "300 K": 0.685, "400 K": 0.752, "500 K": 0.791, "600 K": 0.814}, "notes_on_the_results": {"cautions": ["In cells 1 and 4, some interpolated modes away from Γ are imaginary, and are left out."]}}, "minimum_thermal_conductivity": {"method": "Cahill and Pohl's formula, for comparison, with the speeds of sound from Voigt's averages of VASP's r²SCAN+rVV10 elastic constants. For those a learned potential proposed how the ions follow a strain.", "known_error": "For about 75 oxides and nitrides, the value at 300 K was a median 1.0 times the measured one, and 0.7 to 1.6 for eight in ten. Such cells' Young's moduli average about a fifth under the measured ones, so the speeds are probably a tenth low.", "longitudinal_and_transverse_speeds_km_per_s": [4.03, 2.22], "at_300_k_w_per_m_k": 0.77, "at_high_temperature_w_per_m_k": 0.82}, "thermodynamics": {"method": "Our harmonic sums over the same r²SCAN+rVV10 modes of our DFT code, at constant volume.", "known_error": "They weren't checked against measurements. They leave out anharmonicity, expansion, the glass transition and the configurational entropy.", "heat_capacity_j_per_g_k": {"100 K": 0.133, "150 K": 0.192, "200 K": 0.237, "250 K": 0.272, "300 K": 0.297, "400 K": 0.331, "500 K": 0.35, "600 K": 0.362}, "vibrational_entropy_at_300_k_j_per_k_and_mole_of_atoms": 21.4, "zero_point_energy_mev_per_atom": 67.9}, "vibrations": {"method": "Our sums over the same harmonic r²SCAN+rVV10 modes and Allen–Feldman diffusivities of our DFT code, with the cells pooled. A participation ratio is 1 where all atoms share a mode's energy equally.", "known_error": "They weren't checked against measurements. In four cells of various glasses, VASP's wavenumbers agreed within about 5 cm⁻¹ (root mean square). So small a cell describes the lowest band poorly, and overstates a localised mode's participation ratio.", "columns": ["per cent of the modes", "their mean diffusivity in mm²/s", "per cent of the conductivity at 300 K", "their mean participation ratio at Γ", "per cent of the infrared intensity at Γ, by the Born charges of every cell"], "by_wavenumber_per_cm": {"0 to 50": [3.3, 0.582, 8.5, 0.17, 0.3], "50 to 100": [9.5, 0.369, 15.3, 0.22, 1.2], "100 to 150": [9.2, 0.308, 12.2, 0.3, 2.0], "150 to 200": [8.8, 0.276, 10.2, 0.36, 3.6], "200 to 250": [8.2, 0.262, 8.6, 0.37, 5.6], "250 to 300": [7.4, 0.292, 8.3, 0.38, 8.3], "300 to 350": [7.2, 0.291, 7.7, 0.36, 8.6], "350 to 400": [6.7, 0.263, 6.0, 0.33, 8.2], "400 to 450": [6.4, 0.244, 5.0, 0.29, 8.5], "450 to 500": [5.5, 0.236, 3.8, 0.25, 7.9], "500 to 550": [4.9, 0.234, 3.1, 0.23, 9.5], "550 to 600": [4.1, 0.266, 2.7, 0.21, 8.5], "600 to 650": [4.3, 0.278, 2.6, 0.23, 9.6], "650 to 700": [3.7, 0.272, 2.0, 0.22, 6.3], "700 to 750": [2.6, 0.291, 1.3, 0.21, 4.6], "750 to 800": [2.0, 0.37, 1.2, 0.2, 2.4], "800 to 850": [2.1, 0.27, 0.8, 0.19, 1.8], "850 to 900": [1.9, 0.228, 0.5, 0.14, 1.5], "900 to 950": [1.6, 0.145, 0.2, 0.09, 1.5], "950 to 1000": [0.6, 0.067, 0.0, 0.05, 0.4]}}, "dielectric_response": {"method": "Perturbation theory in r²SCAN+rVV10 by our DFT code, on a shifted 2×2×2 mesh, with the ions' part from the harmonic modes at Γ. One soft mode can dominate that part in a cell, so these are medians over every cell.", "known_error": "These weren't themselves checked against measurements. In 356 oxide cells both constants were a median 2% above those of a method in VASP, whose static constant erred by about 25% against measured oxides. That one was 1.6 to 1.8 times too high for five of nine films with much La or Zr, and only 0.4 to 0.6 of the four highest measured constants, those of Nb₂O₅, SrTa₂O₆, LaLuO₃ and a bismuth borate.", "electronic_dielectric_constant": 4.66, "static_dielectric_constant": 27.6, "mean_born_charges_e": {"Bi": 4.35, "Hf": 5.32, "O": -2.56, "Ta": 6.15, "Ti": 4.94}}, "run_times": ["r²SCAN+rVV10 relaxation, perturbation theory with a field and Allen–Feldman sums in our DFT code, 6 runs (97 to 104 atoms): 593 to 735 s each on 16 vCPUs (AMD EPYC)."]}